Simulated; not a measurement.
{"title": "GeH₂(g) + Cl* → GeH₂Cl*, at a surface Si atom on Cl-covered Si(110)", "sort": "insertion in a surface bond", "process": "epitaxy on Si from the vapour, or its doping, pretreatment or contamination", "equation": "GeH₂(g) + Cl* → GeH₂Cl*", "surface": "Cl-covered Si(110): unreconstructed. Each dangling bond bears Cl. That layer is crowded, so taking an atom from it also relieves strain. The site is a surface Si atom. In the equation, * marks a group on the surface.", "molecules": ["germylene"], "series": [{"series": "insertion in a surface bond, as the reaction changes (crystal: Si; face: (110); cover of the other sites: Cl; at a surface Si atom)", "what_changes": "the reaction", "here": "GeH₂(g) + Cl* → GeH₂Cl*"}, {"series": "insertion in a surface bond, as the face changes (reaction: GeH₂(g) + Cl* → GeH₂Cl*; crystal: Si; cover of the other sites: Cl)", "what_changes": "the face", "here": "(110), at a surface Si atom"}, {"series": "insertion in a surface bond, as the crystal changes (reaction: GeH₂(g) + Cl* → GeH₂Cl*; face: (110); cover of the other sites: Cl)", "what_changes": "the crystal", "here": "Si, at a surface Si atom"}], "method": {"slab": "The slab has 5 atomic layers, and was built at the bulk's r²SCAN+rVV10 lattice constants. Its lowest layer is held, as is the underside's ending of H. The top's reconstruction and cover were chosen, and weren't tested against others. For this record DFT relaxed all but the 24 held atoms of the slab's 84 (Si₆₀H₁₂Cl₁₂), in a periodic cell of 11.53 by 10.87 Å at 90° (1.25 nm²) that is 25 Å high.", "dft": "Plane-wave PAW DFT in our DFT code, with a cutoff of 510 eV (around which the plane waves fade out), a 2×2 mesh of k-points shifted from Γ by 0.5 and 0.5 of a step, Gaussian smearing of 0.02 eV and a dipole correction. Each gas is one molecule in a box, at the same cutoff. Structures were converged on r²SCAN+rVV10's own forces, to 0.03 eV/Å unless a doubt says otherwise, by our optimiser, in which a learned potential only chooses the next point. Each energy is then a single point with a search for lower electronic states, magnetic ones included. The values in HSE06-D3(BJ), rev-vdW-DF2, RPBE and ωB97M-V are such single points on r²SCAN+rVV10's structures, and not those methods' own minima or saddles. RPBE has no dispersion term, so can put a state that dispersion binds, as it does a large adsorbed molecule, far too high.", "search": "Paths were searched with the potential PET-MAD (PET-MAD-S 1.6, learned from r²SCAN without spin), with D3(BJ) added. From 1 choice of reacting atoms it relaxed 112 poses with the bonds half made, tried to climb from 16 of them to saddles, and drove the bonds from 10 other starts, and found 8 paths, repeats included. One of the lowest paths was then tried in DFT. Each saddle has a negative curvature in DFT, and was followed down on both sides. A lower path, or another reaction altogether, may exist. Any barrier between the gas and the path's start wasn't searched for in DFT.", "zero_point_terms": "They are harmonic, from the vibrations of 8 atoms at and around the reacting bonds, with all the others held. Each is for r²SCAN+rVV10's own states, and needn't suit a method whose value is between others. ", "warnings": "The optimiser's points go through the program's interface for dynamics, which can warn of a trajectory's energy whenever the search jumps to an unrelated structure. A real change of electronic state at a given structure shows against its single point, and is then listed as a doubt."}, "known_errors": ["This sort of step hasn't been checked against measurements. Where 17 of our saddles' energies from the gas were set against experiments, mostly for small molecules on silicon and metals, r²SCAN+rVV10 was off by 0.38 eV on average (70% of their mean size), and too low in 16. On the same structures the error was 0.30 eV (55%) in rev-vdW-DF2, 0.28 eV (51%) in RPBE.", "In 94 random steps of this kind, a second search with two to four times the tries found a path more than 0.1 eV lower, or one with no barrier, in 6, where barriers averaged 1.0 eV. Six slower ones hadn't ended, and neither search can find a mechanism that wasn't among its routes.", "On our structures, mostly of non-metals, VASP's single points repeated 133 of r²SCAN+rVV10's barriers to 0.008 eV on average (1% of their mean size), and 159 reaction energies to 0.012 eV (1%). A finer k-mesh moved such values by under 0.01 eV on average (under 1%), and by 0.17 eV at most.", "Energies are electronic ones, extrapolated to no smearing, with no zero-point, thermal or entropy terms and no spin–orbit coupling. They hold for this slab and coverage, and the slab's size wasn't varied for this case."], "reacting_bonds": {"site_and_mechanism": "the Ge atom enters the Si–Cl bond", "bonds_to_form": ["Ge85–Si5", "Ge85–Cl83"], "bonds_to_break": ["Si5–Cl83"]}, "outcome": "One saddle was found on the path.", "values": [{"quantity": "barrier", "definition": "The energy of the saddle less that of the adsorbed complex. The path itself starts 0.38 eV above the latter, and no barrier between those two was calculated.", "eV": {"r²SCAN+rVV10": 0.51, "HSE06-D3(BJ)": 0.51, "rev-vdW-DF2": 0.48, "RPBE": 0.9, "ωB97M-V": 0.72}, "agreement": "The slab's 4 methods with dispersion span 0.24 eV, or 47% of r²SCAN+rVV10's value.", "zero_point_term_to_add_eV": {"r²SCAN+rVV10": 0.05}}, {"quantity": "saddle's energy from the gas", "definition": "The energy of the saddle less that of the reactants apart. It's negative where the saddle lies below the gas's level.", "eV": {"r²SCAN+rVV10": 0.05, "HSE06-D3(BJ)": 0.05, "rev-vdW-DF2": 0.04, "RPBE": 0.96, "ωB97M-V": 0.31}, "agreement": "The slab's 4 methods with dispersion agree on the sign, and span 0.27 eV. RPBE, without dispersion, has the same sign as r²SCAN+rVV10.", "zero_point_term_to_add_eV": {"r²SCAN+rVV10": 0.12}}, {"quantity": "reverse barrier", "definition": "The energy of the saddle less that of the path's end.", "eV": {"r²SCAN+rVV10": 0.33, "HSE06-D3(BJ)": 0.42, "rev-vdW-DF2": 0.17, "RPBE": 0.09, "ωB97M-V": 0.49}, "agreement": "The slab's 4 methods with dispersion span 0.32 eV, or 97% of r²SCAN+rVV10's value.", "zero_point_term_to_add_eV": {"r²SCAN+rVV10": -0.04}}, {"quantity": "largest rise", "definition": "Each method's own largest rise from one state to a later one, between the reactants and the products, among the states that it calculated. In r²SCAN+rVV10 it's from the adsorbed complex to the saddle.", "eV": {"r²SCAN+rVV10": 0.51, "HSE06-D3(BJ)": 0.51, "rev-vdW-DF2": 0.48, "RPBE": 0.96, "ωB97M-V": 0.72}, "agreement": "The slab's 4 methods with dispersion span 0.24 eV, or 47% of r²SCAN+rVV10's value.", "zero_point_term_to_add_eV": {"r²SCAN+rVV10": 0.05}}, {"quantity": "adsorption energy", "definition": "The energy of the adsorbed complex less that of the reactants apart. It's negative where the gas binds, before it reacts. Only places near the reacting sites were searched.", "eV": {"r²SCAN+rVV10": -0.46, "HSE06-D3(BJ)": -0.46, "rev-vdW-DF2": -0.44, "RPBE": 0.05, "ωB97M-V": -0.41}, "agreement": "The slab's 4 methods with dispersion agree on the sign, and span 0.05 eV, or 11% of r²SCAN+rVV10's value. RPBE, without dispersion, has the opposite sign to r²SCAN+rVV10.", "zero_point_term_to_add_eV": {"r²SCAN+rVV10": 0.07}}, {"quantity": "reaction energy", "definition": "The energy of the path's end less that of the reactants apart. It's negative where the step releases energy. The product is the minimum in which this path ends, and may not be the lowest.", "eV": {"r²SCAN+rVV10": -0.28, "HSE06-D3(BJ)": -0.37, "rev-vdW-DF2": -0.13, "RPBE": 0.87, "ωB97M-V": -0.19}, "agreement": "The slab's 4 methods with dispersion agree on the sign, and span 0.24 eV, or 86% of r²SCAN+rVV10's value. RPBE, without dispersion, has the opposite sign to r²SCAN+rVV10.", "zero_point_term_to_add_eV": {"r²SCAN+rVV10": 0.16}}], "rate_constants": {"about": "log₁₀ of rates in s⁻¹ over one saddle at one site, by harmonic transition-state theory. Each takes its method's energies, and r²SCAN+rVV10's quantum vibrations of the atoms that the zero-point terms cover, with those under 50 cm⁻¹ raised to that. The spread is that of the methods with dispersion. It isn't the whole error, since tunnelling, other paths, anharmonic motion and the other atoms' entropy are left out. None is given where a barrier is too low for the theory, or from a molecule that the method binds by under 3kT. They haven't been checked against measurements, and aren't rates of growth or etching.", "tables": [{"of": "From the gas over the saddle. It's for a free site and an ideal gas at 1 Torr, and holds while adsorbed molecules mostly desorb again. None is given where they would mostly fill the site. ", "rates": [{"celsius": 400, "log10_per_second": {"r²SCAN+rVV10": -0.2, "HSE06-D3(BJ)": -0.2, "rev-vdW-DF2": -0.2, "RPBE": -7.0, "ωB97M-V": -2.1}, "spread_in_decades": 1.9}, {"celsius": 600, "log10_per_second": {"r²SCAN+rVV10": 0.2, "HSE06-D3(BJ)": 0.2, "rev-vdW-DF2": 0.2, "RPBE": -5.1, "ωB97M-V": -1.3}, "spread_in_decades": 1.5}, {"celsius": 800, "log10_per_second": {"r²SCAN+rVV10": 0.4, "HSE06-D3(BJ)": 0.4, "rev-vdW-DF2": 0.5, "RPBE": -3.8, "ωB97M-V": -0.8}, "spread_in_decades": 1.3}, {"celsius": 1000, "log10_per_second": {"r²SCAN+rVV10": 0.6, "HSE06-D3(BJ)": 0.6, "rev-vdW-DF2": 0.7, "RPBE": -3.0, "ωB97M-V": -0.4}, "spread_in_decades": 1.1}]}, {"of": "From the adsorbed complex over the saddle. The molecule can desorb instead, so this doesn't rank gases by how readily they react. ", "rates": [{"celsius": 400, "log10_per_second": {"r²SCAN+rVV10": 6.8, "HSE06-D3(BJ)": 6.7, "rev-vdW-DF2": 6.9, "RPBE": null, "ωB97M-V": 5.2}, "spread_in_decades": 1.7}, {"celsius": 600, "log10_per_second": {"r²SCAN+rVV10": 7.7, "HSE06-D3(BJ)": 7.7, "rev-vdW-DF2": 7.8, "RPBE": null, "ωB97M-V": 6.5}, "spread_in_decades": 1.3}, {"celsius": 800, "log10_per_second": {"r²SCAN+rVV10": 8.3, "HSE06-D3(BJ)": 8.2, "rev-vdW-DF2": 8.4, "RPBE": null, "ωB97M-V": 7.3}, "spread_in_decades": 1.1}, {"celsius": 1000, "log10_per_second": {"r²SCAN+rVV10": 8.7, "HSE06-D3(BJ)": 8.6, "rev-vdW-DF2": 8.7, "RPBE": null, "ωB97M-V": 7.8}, "spread_in_decades": 0.9}]}, {"of": "Backwards from the path's end over the saddle. ", "rates": [{"celsius": 400, "log10_per_second": {"r²SCAN+rVV10": 10.3, "HSE06-D3(BJ)": 9.7, "rev-vdW-DF2": 11.5, "RPBE": 12.1, "ωB97M-V": 9.1}, "spread_in_decades": 2.4}, {"celsius": 600, "log10_per_second": {"r²SCAN+rVV10": 10.9, "HSE06-D3(BJ)": 10.4, "rev-vdW-DF2": 11.8, "RPBE": 12.3, "ωB97M-V": 9.9}, "spread_in_decades": 1.9}, {"celsius": 800, "log10_per_second": {"r²SCAN+rVV10": 11.2, "HSE06-D3(BJ)": 10.8, "rev-vdW-DF2": 12.0, "RPBE": 12.4, "ωB97M-V": 10.4}, "spread_in_decades": 1.6}, {"celsius": 1000, "log10_per_second": {"r²SCAN+rVV10": 11.4, "HSE06-D3(BJ)": 11.1, "rev-vdW-DF2": 12.1, "RPBE": 12.4, "ωB97M-V": 10.8}, "spread_in_decades": 1.3}]}]}, "states": {"about": "All of these are r²SCAN+rVV10's, unless a key names another method. An atom's number is its place in the cell, and a bonded neighbour is any atom within about 1.3 times the sum of the covalent radii, which at a saddle can be a mere contact. Energies count from the surface before the step, with any arriving gas far away. An imaginary wavenumber is from DFT's curvature along a direction that the optimiser's model gave, so its size is a lower limit. Stiff vibrations are the harmonic ones above 1300 cm⁻¹, of the atoms around the reacting bonds alone. Bader's charges are left out where their basins were doubtful, and on a slab with covalent bonds between like atoms, where their signs can mislead. Löwdin's are on another scale, and are too positive by the electrons that their orbitals miss, as their mean shows. A slab's gap and edges are those of the whole thin slab at its k-points, surface states and underside included, so they aren't the material's own. Those points omit Γ, so they can overstate even the slab's gap, and serve only to compare states. Where a molecule has no bound empty level, its LUMO is a state of its box. The dipole is the whole cell's, and is positive where its positive end is on top.", "in_order": [{"state": "the surface before the step", "is": "a minimum", "lengths_Å": {"Si5–Cl83": 2.05}, "bonded_neighbours_Å": {"Si5": "Cl83 2.05, Si3 2.32, Si2 2.32, Si17 2.34", "Cl83": "Si5 2.05"}, "loewdin_charges_e": {"Si5": 0.34, "Cl83": -0.18, "mean of all atoms": 0.05}, "gap_eV": {"r²SCAN+rVV10": 2.05, "HSE06-D3(BJ)": 2.49}, "band_edges_from_the_vacuum_eV": {"r²SCAN+rVV10": {"highest_filled": -6.44, "lowest_empty": -4.39}, "HSE06-D3(BJ)": {"highest_filled": -6.77, "lowest_empty": -4.28}}, "dipole_e_Å": -0.85}, {"state": "the arriving gas", "is": "a molecule of GeH₂", "stiff_vibrations_per_cm": [1905, 1916], "bonded_neighbours_Å": {"Ge85": "H86 1.59, H87 1.59"}, "loewdin_charges_e": {"Ge85": 0.25, "mean of all atoms": 0.04}, "homo_lumo_gap_eV": {"r²SCAN+rVV10": 2.47, "HSE06-D3(BJ)": 3.18}}, {"state": "the adsorbed complex", "is": "a minimum off the path, the lowest that was found with the gas whole, which may lie at another site", "energy_eV": -0.46, "lengths_Å": {"Ge85–Cl83": 2.71, "Ge85–Cl84": 3.59}, "stiff_vibrations_per_cm": [1877, 1892], "bonded_neighbours_Å": {"Cl83": "Si5 2.08, Ge85 2.71", "Cl84": "Si2 2.05", "Ge85": "H87 1.59, H86 1.59, Cl83 2.71"}, "loewdin_charges_e": {"Cl83": -0.1, "Cl84": -0.16, "Ge85": 0.09, "mean of all atoms": 0.05}, "gap_eV": {"r²SCAN+rVV10": 1.2, "HSE06-D3(BJ)": 1.65}, "dipole_e_Å": -1.02}, {"state": "the path's start", "is": "a minimum", "energy_eV": -0.08, "lengths_Å": {"Ge85–Si5": 2.63, "Ge85–Cl83": 3.08, "Si5–Cl83": 2.09}, "other_bonds_since_the_reactants": "Cl74–Ge85 formed"}, {"state": "the saddle", "is": "a saddle", "energy_eV": 0.05, "lengths_Å": {"Ge85–Si5": 2.41, "Ge85–Cl83": 2.69, "Si5–Cl83": 2.39}, "angles_deg": {"Cl83–Si5–Ge85": 68, "Si5–Cl83–Ge85": 56}, "imaginary_wavenumber_per_cm": 48, "stiff_vibrations_per_cm": [2125, 2186], "bonded_neighbours_Å": {"Si5": "Si2 2.34, Si3 2.35, Si17 2.37, Cl83 2.39, Ge85 2.41", "Cl83": "Si5 2.39, Si8 2.62, Ge85 2.69", "Ge85": "H87 1.52, H86 1.53, Si5 2.41, Cl74 2.44, Cl83 2.69"}, "loewdin_charges_e": {"Si5": 0.19, "Cl83": -0.25, "Ge85": 0.43, "mean of all atoms": 0.05}, "gap_eV": {"r²SCAN+rVV10": 1.89, "HSE06-D3(BJ)": 2.32}, "dipole_e_Å": -0.58, "other_bonds_since_the_reactants": "Si8–Cl83 and Cl74–Ge85 formed"}, {"state": "the path's end", "is": "a minimum", "energy_eV": -0.28, "lengths_Å": {"Ge85–Si5": 2.39, "Ge85–Cl83": 2.18, "Si5–Cl83": 3.25}, "stiff_vibrations_per_cm": [2178, 2201], "bonded_neighbours_Å": {"Si5": "Si3 2.31, Si2 2.31, Si17 2.34, Ge85 2.39", "Cl83": "Ge85 2.18", "Ge85": "H87 1.51, H86 1.52, Cl83 2.18, Si5 2.39"}, "loewdin_charges_e": {"Si5": 0.03, "Cl83": -0.24, "Ge85": 0.49, "mean of all atoms": 0.05}, "gap_eV": {"r²SCAN+rVV10": 2.0, "HSE06-D3(BJ)": 2.45}, "dipole_e_Å": -0.66}]}, "structures": {"about": "Positions in Å of the reacting groups and the atoms that hold them, with the vacuum along +z. The slab is periodic in its plane, so two bonded atoms may be printed a cell apart. The minima and saddles are r²SCAN+rVV10's.", "the path's start": "Si2 3.82 1.40 14.89; Si3 7.75 1.43 14.76; Si5 5.78 2.61 15.15; Si8 3.81 6.90 14.93; Si17 5.76 3.93 13.05; Cl74 8.09 0.66 16.78; Cl83 5.60 4.47 16.10; Ge85 6.24 1.87 17.63; H86 5.81 0.76 18.62; H87 7.06 2.86 18.50", "the saddle": "Si2 3.88 1.46 14.92; Si3 7.71 1.42 14.75; Si5 5.81 2.78 14.97; Si8 3.78 6.89 15.09; Si17 5.74 4.08 12.99; Cl74 7.82 0.93 16.91; Cl83 4.97 4.75 16.03; Ge85 6.38 2.85 17.32; H86 5.46 2.33 18.42; H87 7.41 3.78 17.93", "the path's end": "Si2 3.85 1.32 14.79; Si3 7.71 1.32 14.78; Si5 5.78 2.59 14.82; Si8 3.72 6.96 14.98; Si17 5.76 4.13 13.05; Cl74 7.64 0.63 16.74; Cl83 5.69 5.37 16.52; Ge85 5.81 3.27 17.11; H86 4.58 3.06 17.97; H87 7.08 3.21 17.92"}, "run_times": ["relaxations with the learned potential PET-MAD and D3(BJ) (84 atoms): 43 s on 8 vCPUs (AMD EPYC).", "search for the step's paths with the learned potential PET-MAD and D3(BJ) (87 atoms): 1,306 s on 16 vCPUs (AMD EPYC).", "r²SCAN+rVV10 relaxation in our DFT code, with the learned potential PET-MAD choosing the steps, 3 runs (84 to 87 atoms): 32 to 45 s each on 16 vCPUs (AMD EPYC).", "r²SCAN+rVV10 single point in our DFT code, with a search for lower electronic states, 6 runs (84 to 87 atoms): 48 to 219 s each on 16 vCPUs (AMD EPYC, Intel Xeon).", "r²SCAN+rVV10 relaxation of a molecule in our DFT code, with the learned potential PET-MAD choosing the steps (3 atoms): 18 s on 8 vCPUs (AMD EPYC).", "r²SCAN+rVV10 single point of a molecule in our DFT code, with a search for lower electronic states (3 atoms): 21 s on 8 vCPUs (AMD EPYC).", "r²SCAN+rVV10 search for saddles and their ends in our DFT code, with the learned potential PET-MAD choosing the steps (87 atoms): 364 s on 16 vCPUs (AMD EPYC).", "rev-vdW-DF2 single point of a molecule in our DFT code, with a search for lower electronic states (3 atoms): 18 s on 8 vCPUs (AMD EPYC).", "RPBE single point of a molecule in our DFT code, with a search for lower electronic states (3 atoms): 14 s on 8 vCPUs (AMD EPYC).", "HSE06-D3(BJ) single point of a molecule in our DFT code, with a search for lower electronic states (3 atoms): 18 s on 8 vCPUs (AMD EPYC).", "ωB97M-V single point of a molecule in our DFT code, with a search for lower electronic states (3 atoms): 42 s on 8 vCPUs (AMD EPYC).", "rev-vdW-DF2 single point in our DFT code, with a search for lower electronic states (84 atoms): 33 s on 16 vCPUs (AMD EPYC).", "RPBE single point in our DFT code, with a search for lower electronic states (84 atoms): 35 s on 16 vCPUs (AMD EPYC).", "HSE06-D3(BJ) single point in our DFT code, with a search for lower electronic states (84 atoms): 22 s on one H200.", "ωB97M-V single point in our DFT code, with a search for lower electronic states (84 atoms): 38 s on one H200.", "rev-vdW-DF2 single points on 3 structures in our DFT code, with a search for lower electronic states (87 atoms): 142 s on 16 vCPUs (AMD EPYC).", "RPBE single points on 3 structures in our DFT code, with a search for lower electronic states (87 atoms): 101 s on 16 vCPUs (AMD EPYC).", "HSE06-D3(BJ) single points on 3 structures in our DFT code, with a search for lower electronic states (87 atoms): 40 s on one H200.", "ωB97M-V single points on 3 structures in our DFT code, with a search for lower electronic states (87 atoms): 103 s on one H200.", "r²SCAN+rVV10 force constants by finite differences in our DFT code, 4 runs (84 to 87 atoms): 172 to 535 s each on 16 vCPUs (AMD EPYC).", "r²SCAN+rVV10 force constants by finite differences in our DFT code (3 atoms): 59 s on 8 vCPUs (Intel Xeon)."]}